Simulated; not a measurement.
{"material": "amorphous Hf₀.₇La₀.₃O₁.₅₉N₀.₁₈ on 4H-SiC", "family": "amorphous insulators on GaN and silicon carbide", "design": {"channel": "4H-SiC", "host": "Hf", "guest": "La", "share": 0.3, "nitrogen": 0.1}, "what": "one periodic stack of amorphous Hf₀.₇La₀.₃O₁.₅₉N₀.₁₈ and 4H-SiC(0001), with two interfaces", "formula": "Hf23La10C120H24N6O64Si120", "method": "Quenched from the melt with the learned potential PET-MAD, and partly relaxed in r²SCAN with the channel's inner planes held. The barriers use this stack's line-up, HSE06 edges for the channel, and dielectric-dependent PBE0 edges for the vibrating glass. The channel is two mirrored halves, whose backs are capped with hydrogen and face each other across a gap.", "check_against_measurements": {"summary": "Barriers for holes were compared with 18 photoemission values from three groups, mostly of simple oxides on GaN. A change of insulator within one group's values was 0.63 eV off, against 1.03 eV for predicting no change, but among the metal oxides alone it was hardly better than predicting no change. Barriers for electrons failed the same check (1.6 eV off, no better than no change), and oxynitrides, the interface's own dipole and the other properties are unchecked.", "properties": {"barrier for holes": {"bar": "missed, with an error in a change of 0.63 eV, where 0.5 was allowed and predicting no change gives 1.03", "least_change_taken_as_resolved": "0.65 eV"}}, "failed": {"barrier for electrons": "an error in a change of 1.63 eV, against a bar of 0.50 and 1.60 for predicting no change"}}, "known_limit": "Against 12 measured cases on GaN and SiC, ten of this method's conduction edges were within about 0.8 eV, as often high as low. MgO's was about 3 eV too low, and that of an oxide of Al and Ti 1.5 eV too high. So a change in the barrier for electrons between insulators was no better than predicting none.", "caveats": ["By our own rule, a cell is partly crystallised if its cations' strongest Bragg peak is over half a perfect crystal's. Glassy ones have 0.15 to 0.4 of it, and some lie between.", "The hybrid's gaps of these glasses can miss those of real films by about 2 eV either way. Silica's is 9.9 eV against a measured 8.9 (Afanas'ev and Stesmans, 2000), and MgO's barriers on GaN are 2.3 eV for holes and 0.1 for electrons, against a measured 1.2 and 2.8 (Supardan and colleagues, 2019)."], "against_photoemission": "This very pair wasn't compared. In the check's HfO₂ on 4H-SiC, the insulator's conduction edge over the channel's valence edge is 0.23 eV above one group's measured value, and the barrier for holes is 0.57 eV above one group's measured value. Nitrogen moves the valence edge, and this design may miss by another amount.", "quench_ps": 14.1, "partly_crystallised": false, "strongest_bragg_peak_of_the_cations": 0.325, "barriers_ev": {"electrons": 1.07, "holes": 0.887}, "r2scan_gap_at_one_k_point_ev": 1.421, "largest_force_left_ev_angstrom": 0.06, "structure_from_learned_potential": {"lattice_angstrom": [[9.228, 5.328, 0.0], [-9.228, 5.328, 0.0], [0.0, 0.0, 44.483]], "sites_fractional": [["Si", 0.0026, 0.5052, 0.6149], ["Si", 0.1711, 0.842, 0.6148], ["Si", 0.0045, 0.0046, 0.6166], ["Si", 0.1696, 0.3373, 0.6166], ["Si", 0.3321, 0.6708, 0.6177], ["Si", 0.3393, 0.175, 0.6156], ["Si", 0.5046, 0.5046, 0.6162], ["Si", 0.6654, 0.8373, 0.616], ["Si", 0.503, 0.0036, 0.6167], ["Si", 0.6727, 0.3386, 0.616], ["Si", 0.8363, 0.6741, 0.6165], ["Si", 0.8374, 0.1709, 0.6169], ["C", 0.1685, 0.672, 0.6019], ["C", 0.3385, 0.0073, 0.6019], ["C", 0.1697, 0.1707, 0.6022], ["C", 0.3363, 0.5045, 0.6027], ["C", 0.4994, 0.8358, 0.6021], ["C", 0.5059, 0.3391, 0.602], ["C", 0.6686, 0.6717, 0.6022], ["C", 0.8358, 0.0034, 0.6031], ["C", 0.6705, 0.1702, 0.6027], ["C", 0.8359, 0.5059, 0.602], ["C", 0.0026, 0.8386, 0.6018], ["C", 0.0024, 0.3368, 0.6022], ["Si", 0.1672, 0.6675, 0.5594], ["Si", 0.3344, 0.0013, 0.5594], ["Si", 0.1671, 0.1672, 0.5596], ["Si", 0.3339, 0.501, 0.56], ["Si", 0.4995, 0.8333, 0.5597], ["Si", 0.501, 0.3343, 0.5594], ["Si", 0.6666, 0.6674, 0.5596], ["Si", 0.8337, 0.0006, 0.5598], ["Si", 0.6673, 0.167, 0.5598], ["Si", 0.8335, 0.5011, 0.5595], ["Si", 0.0001, 0.8342, 0.5594], ["Si", 0.0003, 0.3336, 0.5596], ["C", 0.1667, 0.5, 0.5454], ["C", 0.3333, 0.8333, 0.5454], ["C", 0.1667, 1.0, 0.5454], ["C", 0.3333, 0.3333, 0.5454], ["C", 0.5, 0.6667, 0.5454], ["C", 0.5, 0.1667, 0.5454], ["C", 0.6667, 0.5, 0.5454], ["C", 0.8333, 0.8333, 0.5454], ["C", 0.6667, 1.0, 0.5454], ["C", 0.8333, 0.3333, 0.5454], ["C", 0.0, 0.6667, 0.5454], ["C", 0.0, 0.1667, 0.5454], ["Si", 0.1667, 0.5, 0.5029], ["Si", 0.3333, 0.8333, 0.5029], ["Si", 0.1667, 1.0, 0.5029], ["Si", 0.3333, 0.3333, 0.5029], ["Si", 0.5, 0.6667, 0.5029], ["Si", 0.5, 0.1667, 0.5029], ["Si", 0.6667, 0.5, 0.5029], ["Si", 0.8333, 0.8333, 0.5029], ["Si", 0.6667, 1.0, 0.5029], ["Si", 0.8333, 0.3333, 0.5029], ["Si", 0.0, 0.6667, 0.5029], ["Si", 0.0, 0.1667, 0.5029], ["C", 0.1667, 0.6667, 0.4887], ["C", 0.3333, 0.0, 0.4887], ["C", 0.1667, 0.1667, 0.4887], ["C", 0.3333, 0.5, 0.4887], ["C", 0.5, 0.8333, 0.4887], ["C", 0.5, 0.3333, 0.4887], ["C", 0.6667, 0.6667, 0.4887], ["C", 0.8333, 0.0, 0.4887], ["C", 0.6667, 0.1667, 0.4887], ["C", 0.8333, 0.5, 0.4887], ["C", 0.0, 0.8333, 0.4887], ["C", 0.0, 0.3333, 0.4887], ["Si", 0.1667, 0.6667, 0.4462], ["Si", 0.3333, 0.0, 0.4462], ["Si", 0.1667, 0.1667, 0.4462], ["Si", 0.3333, 0.5, 0.4462], ["Si", 0.5, 0.8333, 0.4462], ["Si", 0.5, 0.3333, 0.4462], ["Si", 0.6667, 0.6667, 0.4462], ["Si", 0.8333, 0.0, 0.4462], ["Si", 0.6667, 0.1667, 0.4462], ["Si", 0.8333, 0.5, 0.4462], ["Si", 0.0, 0.8333, 0.4462], ["Si", 0.0, 0.3333, 0.4462], ["C", 1.0, 0.5, 0.4322], ["C", 0.1667, 0.8333, 0.4322], ["C", 0.0, 0.0, 0.4322], ["C", 0.1667, 0.3333, 0.4322], ["C", 0.3333, 0.6667, 0.4322], ["C", 0.3333, 0.1667, 0.4322], ["C", 0.5, 0.5, 0.4322], ["C", 0.6667, 0.8333, 0.4322], ["C", 0.5, 1.0, 0.4322], ["C", 0.6667, 0.3333, 0.4322], ["C", 0.8333, 0.6667, 0.4322], ["C", 0.8333, 0.1667, 0.4322], ["Si", 1.0, 0.5, 0.3896], ["Si", 0.1667, 0.8333, 0.3896], ["Si", 0.0, 0.0, 0.3896], ["Si", 0.1667, 0.3333, 0.3896], ["Si", 0.3333, 0.6667, 0.3896], ["Si", 0.3333, 0.1667, 0.3896], ["Si", 0.5, 0.5, 0.3896], ["Si", 0.6667, 0.8333, 0.3896], ["Si", 0.5, 1.0, 0.3896], ["Si", 0.6667, 0.3333, 0.3896], ["Si", 0.8333, 0.6667, 0.3896], ["Si", 0.8333, 0.1667, 0.3896], ["C", 0.1667, 0.6667, 0.3755], ["C", 0.3333, 0.0, 0.3755], ["C", 0.1667, 0.1667, 0.3755], ["C", 0.3333, 0.5, 0.3755], ["C", 0.5, 0.8333, 0.3755], ["C", 0.5, 0.3333, 0.3755], ["C", 0.6667, 0.6667, 0.3755], ["C", 0.8333, 0.0, 0.3755], ["C", 0.6667, 0.1667, 0.3755], ["C", 0.8333, 0.5, 0.3755], ["C", 0.0, 0.8333, 0.3755], ["C", 0.0, 0.3333, 0.3755], ["H", 0.1667, 0.6667, 0.3514], ["H", 0.3333, 0.0, 0.3514], ["H", 0.1667, 0.1667, 0.3514], ["H", 0.3333, 0.5, 0.3514], ["H", 0.5, 0.8333, 0.3514], ["H", 0.5, 0.3333, 0.3514], ["H", 0.6667, 0.6667, 0.3514], ["H", 0.8333, 0.0, 0.3514], ["H", 0.6667, 0.1667, 0.3514], ["H", 0.8333, 0.5, 0.3514], ["H", 0.0, 0.8333, 0.3514], ["H", 0.0, 0.3333, 0.3514], ["Si", 0.995, 0.4943, 0.997], ["Si", 0.1716, 0.8324, 0.9983], ["Si", 0.9986, 0.9984, 0.0025], ["Si", 0.165, 0.3305, 0.9986], ["Si", 0.3268, 0.6601, 0.0009], ["Si", 0.3327, 0.167, 0.9989], ["Si", 0.499, 0.5003, 0.0005], ["Si", 0.6626, 0.8336, 0.0021], ["Si", 0.5051, 0.0062, 0.0011], ["Si", 0.6618, 0.3349, 0.9995], ["Si", 0.827, 0.6685, 0.9977], ["Si", 0.8376, 0.1641, 0.0004], ["C", 0.161, 0.6624, 0.0135], ["C", 0.3343, 0.0017, 0.0137], ["C", 0.167, 0.1665, 0.0141], ["C", 0.331, 0.4968, 0.0141], ["C", 0.4943, 0.8329, 0.0147], ["C", 0.4967, 0.3326, 0.0144], ["C", 0.6641, 0.6667, 0.015], ["C", 0.832, 0.9973, 0.0156], ["C", 0.6709, 0.1711, 0.014], ["C", 0.8312, 0.5015, 0.012], ["C", 0.0011, 0.8304, 0.0125], ["C", 0.001, 0.3334, 0.0138], ["Si", 0.1649, 0.6655, 0.0561], ["Si", 0.3334, 0.0004, 0.0563], ["Si", 0.1666, 0.1667, 0.0566], ["Si", 0.3326, 0.4992, 0.0565], ["Si", 0.4985, 0.8331, 0.0569], ["Si", 0.4994, 0.3331, 0.0566], ["Si", 0.6664, 0.6663, 0.0568], ["Si", 0.8336, 0.9997, 0.0574], ["Si", 0.6677, 0.168, 0.0565], ["Si", 0.8333, 0.5005, 0.0555], ["Si", 0.0001, 0.8326, 0.0559], ["Si", 0.0005, 0.334, 0.0561], ["C", 0.1667, 0.5, 0.0706], ["C", 0.3333, 0.8333, 0.0706], ["C", 0.1667, 1.0, 0.0706], ["C", 0.3333, 0.3333, 0.0706], ["C", 0.5, 0.6667, 0.0706], ["C", 0.5, 0.1667, 0.0706], ["C", 0.6667, 0.5, 0.0706], ["C", 0.8333, 0.8333, 0.0706], ["C", 0.6667, 1.0, 0.0706], ["C", 0.8333, 0.3333, 0.0706], ["C", 0.0, 0.6667, 0.0706], ["C", 0.0, 0.1667, 0.0706], ["Si", 0.1667, 0.5, 0.1132], ["Si", 0.3333, 0.8333, 0.1132], ["Si", 0.1667, 1.0, 0.1132], ["Si", 0.3333, 0.3333, 0.1132], ["Si", 0.5, 0.6667, 0.1132], ["Si", 0.5, 0.1667, 0.1132], ["Si", 0.6667, 0.5, 0.1132], ["Si", 0.8333, 0.8333, 0.1132], ["Si", 0.6667, 1.0, 0.1132], ["Si", 0.8333, 0.3333, 0.1132], ["Si", 0.0, 0.6667, 0.1132], ["Si", 0.0, 0.1667, 0.1132], ["C", 0.1667, 0.6667, 0.1274], ["C", 0.3333, 0.0, 0.1274], ["C", 0.1667, 0.1667, 0.1274], ["C", 0.3333, 0.5, 0.1274], ["C", 0.5, 0.8333, 0.1274], ["C", 0.5, 0.3333, 0.1274], ["C", 0.6667, 0.6667, 0.1274], ["C", 0.8333, 0.0, 0.1274], ["C", 0.6667, 0.1667, 0.1274], ["C", 0.8333, 0.5, 0.1274], ["C", 0.0, 0.8333, 0.1274], ["C", 0.0, 0.3333, 0.1274], ["Si", 0.1667, 0.6667, 0.1698], ["Si", 0.3333, 0.0, 0.1698], ["Si", 0.1667, 0.1667, 0.1698], ["Si", 0.3333, 0.5, 0.1698], ["Si", 0.5, 0.8333, 0.1698], ["Si", 0.5, 0.3333, 0.1698], ["Si", 0.6667, 0.6667, 0.1698], ["Si", 0.8333, 0.0, 0.1698], ["Si", 0.6667, 0.1667, 0.1698], ["Si", 0.8333, 0.5, 0.1698], ["Si", 0.0, 0.8333, 0.1698], ["Si", 0.0, 0.3333, 0.1698], ["C", 1.0, 0.5, 0.1838], ["C", 0.1667, 0.8333, 0.1838], ["C", 0.0, 0.0, 0.1838], ["C", 0.1667, 0.3333, 0.1838], ["C", 0.3333, 0.6667, 0.1838], ["C", 0.3333, 0.1667, 0.1838], ["C", 0.5, 0.5, 0.1838], ["C", 0.6667, 0.8333, 0.1838], ["C", 0.5, 1.0, 0.1838], ["C", 0.6667, 0.3333, 0.1838], ["C", 0.8333, 0.6667, 0.1838], ["C", 0.8333, 0.1667, 0.1838], ["Si", 1.0, 0.5, 0.2264], ["Si", 0.1667, 0.8333, 0.2264], ["Si", 0.0, 0.0, 0.2264], ["Si", 0.1667, 0.3333, 0.2264], ["Si", 0.3333, 0.6667, 0.2264], ["Si", 0.3333, 0.1667, 0.2264], ["Si", 0.5, 0.5, 0.2264], ["Si", 0.6667, 0.8333, 0.2264], ["Si", 0.5, 1.0, 0.2264], ["Si", 0.6667, 0.3333, 0.2264], ["Si", 0.8333, 0.6667, 0.2264], ["Si", 0.8333, 0.1667, 0.2264], ["C", 0.1667, 0.6667, 0.2406], ["C", 0.3333, 0.0, 0.2406], ["C", 0.1667, 0.1667, 0.2406], ["C", 0.3333, 0.5, 0.2406], ["C", 0.5, 0.8333, 0.2406], ["C", 0.5, 0.3333, 0.2406], ["C", 0.6667, 0.6667, 0.2406], ["C", 0.8333, 0.0, 0.2406], ["C", 0.6667, 0.1667, 0.2406], ["C", 0.8333, 0.5, 0.2406], ["C", 0.0, 0.8333, 0.2406], ["C", 0.0, 0.3333, 0.2406], ["H", 0.1667, 0.6667, 0.2646], ["H", 0.3333, 0.0, 0.2646], ["H", 0.1667, 0.1667, 0.2646], ["H", 0.3333, 0.5, 0.2646], ["H", 0.5, 0.8333, 0.2646], ["H", 0.5, 0.3333, 0.2646], ["H", 0.6667, 0.6667, 0.2646], ["H", 0.8333, 0.0, 0.2646], ["H", 0.6667, 0.1667, 0.2646], ["H", 0.8333, 0.5, 0.2646], ["H", 0.0, 0.8333, 0.2646], ["H", 0.0, 0.3333, 0.2646], ["Hf", 0.7773, 0.6195, 0.8112], ["O", 0.835, 0.688, 0.6529], ["O", 0.8964, 0.3759, 0.8821], ["La", 0.3389, 0.0778, 0.8708], ["O", 0.7075, 0.1551, 0.7682], ["Hf", 0.3278, 0.4948, 0.6801], ["O", 0.5626, 0.7265, 0.7608], ["O", 0.2009, 0.8376, 0.9619], ["O", 0.4568, 0.9597, 0.8442], ["O", 0.015, 0.0132, 0.6539], ["O", 0.2265, 0.5067, 0.8723], ["O", 0.0009, 0.2174, 0.9069], ["La", 0.0847, 0.0825, 0.9317], ["O", 0.5425, 0.7346, 0.8529], ["Hf", 0.5323, 0.1358, 0.7394], ["O", 0.687, 0.2941, 0.71], ["O", 0.363, 0.901, 0.9011], ["O", 0.0625, 0.6832, 0.7653], ["O", 0.1398, 0.1589, 0.7766], ["O", 0.6082, 0.9212, 0.7986], ["O", 0.7754, 0.6358, 0.7654], ["Hf", 0.4842, 0.8475, 0.6836], ["O", 0.6834, 0.3405, 0.6534], ["O", 0.3139, 0.6507, 0.964], ["O", 0.031, 0.2477, 0.832], ["O", 0.8466, 0.1511, 0.9647], ["Hf", 0.9011, 0.821, 0.871], ["La", 0.8576, 0.4459, 0.7564], ["Hf", 0.7028, 0.9498, 0.7553], ["N", 0.3189, 0.6709, 0.6566], ["Hf", 0.5557, 0.5309, 0.7443], ["O", 0.5099, 0.5011, 0.6536], ["La", 0.7541, 0.2382, 0.9309], ["O", 0.8722, 0.9716, 0.778], ["O", 0.8067, 0.8318, 0.9081], ["Hf", 0.1431, 0.3004, 0.7435], ["O", 0.3506, 0.1883, 0.6527], ["Hf", 0.5246, 0.3224, 0.6859], ["O", 0.4881, 0.7553, 0.9166], ["Hf", 0.8855, 0.1727, 0.8683], ["O", 0.5054, 0.5038, 0.9637], ["O", 0.5062, 0.9969, 0.6533], ["Hf", 0.7196, 0.3689, 0.8607], ["O", 0.8417, 0.4736, 0.8133], ["Hf", 0.5215, 0.8772, 0.8785], ["N", 0.5575, 0.5415, 0.8131], ["Hf", 0.5837, 0.0931, 0.8106], ["La", 0.422, 0.4825, 0.8664], ["O", 0.8065, 0.6826, 0.9619], ["N", 0.588, 0.2848, 0.8979], ["O", 0.6785, 0.5443, 0.7069], ["O", 0.5177, 0.0158, 0.9638], ["Hf", 0.0161, 0.0614, 0.8147], ["Hf", 0.4846, 0.3367, 0.9315], ["O", 0.4272, 0.0706, 0.7796], ["Hf", 0.3777, 0.8411, 0.9421], ["O", 0.8484, 0.1785, 0.6545], ["O", 0.9869, 0.4745, 0.9603], ["Hf", 0.9303, 0.0788, 0.6895], ["La", 0.3824, 0.2672, 0.7947], ["O", 0.331, 0.1742, 0.962], ["O", 0.5687, 0.35, 0.7566], ["O", 0.6409, 0.3303, 0.9627], ["O", 0.1737, 0.3406, 0.6533], ["O", 0.3005, 0.7814, 0.7079], ["O", 0.7555, 0.2077, 0.8384], ["O", 0.5357, 0.248, 0.8333], ["La", 0.1452, 0.4609, 0.9237], ["O", 0.0806, 0.8357, 0.7039], ["N", 0.3934, 0.1243, 0.7074], ["O", 0.1661, 0.3211, 0.962], ["N", 0.8036, 0.8927, 0.7135], ["O", 0.9713, 0.5282, 0.7075], ["O", 0.9194, 0.2371, 0.7126], ["O", 0.1754, 0.8561, 0.6516], ["O", 0.8829, 0.9895, 0.8544], ["La", 0.2507, 0.6522, 0.7541], ["O", 0.9363, 0.8259, 0.8217], ["Hf", 0.5112, 0.7051, 0.8073], ["O", 0.9993, 0.5072, 0.652], ["O", 0.0905, 0.9312, 0.8895], ["Hf", 0.8568, 0.3444, 0.6831], ["O", 0.6588, 0.8394, 0.6534], ["O", 0.2033, 0.476, 0.7143], ["O", 0.5716, 0.9739, 0.7227], ["Hf", 0.7127, 0.7194, 0.6838], ["Hf", 0.6534, 0.7021, 0.9362], ["O", 0.061, 0.4041, 0.7697], ["O", 0.786, 0.5956, 0.8605], ["O", 0.4072, 0.3945, 0.7077], ["Hf", 0.2023, 0.0361, 0.6854], ["O", 0.5504, 0.527, 0.9087], ["O", 0.6529, 0.8387, 0.9662], ["O", 0.3036, 0.2508, 0.9049], ["N", 0.1106, 0.1266, 0.7121], ["O", 0.2098, 0.115, 0.8322], ["Hf", 0.126, 0.6905, 0.682], ["O", 0.5119, 0.6782, 0.7003], ["La", 0.9939, 0.8623, 0.7497], ["La", 0.0796, 0.4812, 0.8272], ["O", 0.3456, 0.4321, 0.7614], ["O", 0.6973, 0.0512, 0.892], ["O", 0.3034, 0.6291, 0.8061]]}, "structure_after_r2scan": {"lattice_angstrom": [[9.228, 5.328, 0.0], [-9.228, 5.328, 0.0], [0.0, 0.0, 44.483]], "sites_fractional": [["Si", 0.0014, 0.5024, 0.6146], ["Si", 0.1701, 0.8394, 0.6147], ["Si", 0.0039, 0.0026, 0.6164], ["Si", 0.169, 0.3349, 0.6162], ["Si", 0.3313, 0.6681, 0.6178], ["Si", 0.3385, 0.1722, 0.6156], ["Si", 0.5042, 0.5023, 0.616], ["Si", 0.6654, 0.8352, 0.616], ["Si", 0.5027, 0.001, 0.6168], ["Si", 0.6719, 0.3361, 0.6158], ["Si", 0.8358, 0.6715, 0.6163], ["Si", 0.837, 0.1687, 0.6165], ["C", 0.1676, 0.6698, 0.6018], ["C", 0.338, 0.0049, 0.602], ["C", 0.1694, 0.1687, 0.6021], ["C", 0.336, 0.5025, 0.6026], ["C", 0.4993, 0.8337, 0.6021], ["C", 0.5051, 0.3366, 0.602], ["C", 0.6683, 0.6698, 0.6021], ["C", 0.8353, 0.0014, 0.6029], ["C", 0.6698, 0.1681, 0.6026], ["C", 0.8351, 0.5036, 0.6018], ["C", 0.0021, 0.8367, 0.6017], ["C", 0.0022, 0.3349, 0.6019], ["Si", 0.167, 0.6671, 0.5595], ["Si", 0.3344, 0.0009, 0.5595], ["Si", 0.167, 0.1668, 0.5596], ["Si", 0.334, 0.5008, 0.56], ["Si", 0.4994, 0.8328, 0.5598], ["Si", 0.5009, 0.3338, 0.5595], ["Si", 0.6666, 0.6671, 0.5596], ["Si", 0.8336, 0.0001, 0.5599], ["Si", 0.6671, 0.1666, 0.5598], ["Si", 0.8333, 0.5007, 0.5595], ["Si", 0.0, 0.8338, 0.5595], ["Si", 0.0003, 0.3333, 0.5595], ["C", 0.1667, 0.5, 0.5454], ["C", 0.3333, 0.8333, 0.5454], ["C", 0.1667, 1.0, 0.5454], ["C", 0.3333, 0.3333, 0.5454], ["C", 0.5, 0.6667, 0.5454], ["C", 0.5, 0.1667, 0.5454], ["C", 0.6667, 0.5, 0.5454], ["C", 0.8333, 0.8333, 0.5454], ["C", 0.6667, 1.0, 0.5454], ["C", 0.8333, 0.3333, 0.5454], ["C", 0.0, 0.6667, 0.5454], ["C", 0.0, 0.1667, 0.5454], ["Si", 0.1667, 0.5, 0.5029], ["Si", 0.3333, 0.8333, 0.5029], ["Si", 0.1667, 1.0, 0.5029], ["Si", 0.3333, 0.3333, 0.5029], ["Si", 0.5, 0.6667, 0.5029], ["Si", 0.5, 0.1667, 0.5029], ["Si", 0.6667, 0.5, 0.5029], ["Si", 0.8333, 0.8333, 0.5029], ["Si", 0.6667, 1.0, 0.5029], ["Si", 0.8333, 0.3333, 0.5029], ["Si", 0.0, 0.6667, 0.5029], ["Si", 0.0, 0.1667, 0.5029], ["C", 0.1667, 0.6667, 0.4887], ["C", 0.3333, 0.0, 0.4887], ["C", 0.1667, 0.1667, 0.4887], ["C", 0.3333, 0.5, 0.4887], ["C", 0.5, 0.8333, 0.4887], ["C", 0.5, 0.3333, 0.4887], ["C", 0.6667, 0.6667, 0.4887], ["C", 0.8333, 0.0, 0.4887], ["C", 0.6667, 0.1667, 0.4887], ["C", 0.8333, 0.5, 0.4887], ["C", 0.0, 0.8333, 0.4887], ["C", 0.0, 0.3333, 0.4887], ["Si", 0.1667, 0.6667, 0.4462], ["Si", 0.3333, 0.0, 0.4462], ["Si", 0.1667, 0.1667, 0.4462], ["Si", 0.3333, 0.5, 0.4462], ["Si", 0.5, 0.8333, 0.4462], ["Si", 0.5, 0.3333, 0.4462], ["Si", 0.6667, 0.6667, 0.4462], ["Si", 0.8333, 0.0, 0.4462], ["Si", 0.6667, 0.1667, 0.4462], ["Si", 0.8333, 0.5, 0.4462], ["Si", 0.0, 0.8333, 0.4462], ["Si", 0.0, 0.3333, 0.4462], ["C", 1.0, 0.5, 0.4322], ["C", 0.1667, 0.8333, 0.4322], ["C", 0.0, 0.0, 0.4322], ["C", 0.1667, 0.3333, 0.4322], ["C", 0.3333, 0.6667, 0.4322], ["C", 0.3333, 0.1667, 0.4322], ["C", 0.5, 0.5, 0.4322], ["C", 0.6667, 0.8333, 0.4322], ["C", 0.5, 1.0, 0.4322], ["C", 0.6667, 0.3333, 0.4322], ["C", 0.8333, 0.6667, 0.4322], ["C", 0.8333, 0.1667, 0.4322], ["Si", 1.0, 0.5, 0.3896], ["Si", 0.1667, 0.8333, 0.3896], ["Si", 0.0, 0.0, 0.3896], ["Si", 0.1667, 0.3333, 0.3896], ["Si", 0.3333, 0.6667, 0.3896], ["Si", 0.3333, 0.1667, 0.3896], ["Si", 0.5, 0.5, 0.3896], ["Si", 0.6667, 0.8333, 0.3896], ["Si", 0.5, 1.0, 0.3896], ["Si", 0.6667, 0.3333, 0.3896], ["Si", 0.8333, 0.6667, 0.3896], ["Si", 0.8333, 0.1667, 0.3896], ["C", 0.1667, 0.6667, 0.3755], ["C", 0.3333, 0.0, 0.3755], ["C", 0.1667, 0.1667, 0.3755], ["C", 0.3333, 0.5, 0.3755], ["C", 0.5, 0.8333, 0.3755], ["C", 0.5, 0.3333, 0.3755], ["C", 0.6667, 0.6667, 0.3755], ["C", 0.8333, 0.0, 0.3755], ["C", 0.6667, 0.1667, 0.3755], ["C", 0.8333, 0.5, 0.3755], ["C", 0.0, 0.8333, 0.3755], ["C", 0.0, 0.3333, 0.3755], ["H", 0.1667, 0.6667, 0.3514], ["H", 0.3333, 0.0, 0.3514], ["H", 0.1667, 0.1667, 0.3514], ["H", 0.3333, 0.5, 0.3514], ["H", 0.5, 0.8333, 0.3514], ["H", 0.5, 0.3333, 0.3514], ["H", 0.6667, 0.6667, 0.3514], ["H", 0.8333, 0.0, 0.3514], ["H", 0.6667, 0.1667, 0.3514], ["H", 0.8333, 0.5, 0.3514], ["H", 0.0, 0.8333, 0.3514], ["H", 0.0, 0.3333, 0.3514], ["Si", 0.9931, 0.4922, 0.9968], ["Si", 0.1726, 0.8305, 0.9981], ["Si", 0.9962, 0.9955, 0.0088], ["Si", 0.1636, 0.3304, 0.9981], ["Si", 0.3248, 0.6572, 0.0006], ["Si", 0.3331, 0.1645, 0.9988], ["Si", 0.4981, 0.4979, 0.0003], ["Si", 0.6598, 0.829, 0.0018], ["Si", 0.504, 0.0028, 0.0007], ["Si", 0.6609, 0.3324, 0.9991], ["Si", 0.8244, 0.6648, 0.9973], ["Si", 0.8377, 0.1637, 0.0002], ["C", 0.1598, 0.6606, 0.0135], ["C", 0.334, 0.9998, 0.0136], ["C", 0.165, 0.1639, 0.0135], ["C", 0.3301, 0.4947, 0.0139], ["C", 0.4934, 0.8301, 0.0144], ["C", 0.4958, 0.3303, 0.0143], ["C", 0.6633, 0.6645, 0.015], ["C", 0.8294, 0.9948, 0.0157], ["C", 0.67, 0.1684, 0.0136], ["C", 0.83, 0.4997, 0.0119], ["C", 0.0005, 0.829, 0.0117], ["C", 0.0003, 0.332, 0.0139], ["Si", 0.1651, 0.6652, 0.0559], ["Si", 0.334, 1.0, 0.0561], ["Si", 0.167, 0.1672, 0.0571], ["Si", 0.3324, 0.4992, 0.0563], ["Si", 0.4979, 0.8321, 0.0566], ["Si", 0.4996, 0.3326, 0.0564], ["Si", 0.6656, 0.6653, 0.0567], ["Si", 0.8323, 0.9994, 0.058], ["Si", 0.6676, 0.1679, 0.0562], ["Si", 0.8324, 0.4997, 0.0552], ["Si", 0.0, 0.8316, 0.0568], ["Si", 0.0005, 0.3343, 0.056], ["C", 0.1667, 0.5, 0.0706], ["C", 0.3333, 0.8333, 0.0706], ["C", 0.1667, 1.0, 0.0706], ["C", 0.3333, 0.3333, 0.0706], ["C", 0.5, 0.6667, 0.0706], ["C", 0.5, 0.1667, 0.0706], ["C", 0.6667, 0.5, 0.0706], ["C", 0.8333, 0.8333, 0.0706], ["C", 0.6667, 1.0, 0.0706], ["C", 0.8333, 0.3333, 0.0706], ["C", 0.0, 0.6667, 0.0706], ["C", 0.0, 0.1667, 0.0706], ["Si", 0.1667, 0.5, 0.1132], ["Si", 0.3333, 0.8333, 0.1132], ["Si", 0.1667, 1.0, 0.1132], ["Si", 0.3333, 0.3333, 0.1132], ["Si", 0.5, 0.6667, 0.1132], ["Si", 0.5, 0.1667, 0.1132], ["Si", 0.6667, 0.5, 0.1132], ["Si", 0.8333, 0.8333, 0.1132], ["Si", 0.6667, 1.0, 0.1132], ["Si", 0.8333, 0.3333, 0.1132], ["Si", 0.0, 0.6667, 0.1132], ["Si", 0.0, 0.1667, 0.1132], ["C", 0.1667, 0.6667, 0.1274], ["C", 0.3333, 0.0, 0.1274], ["C", 0.1667, 0.1667, 0.1274], ["C", 0.3333, 0.5, 0.1274], ["C", 0.5, 0.8333, 0.1274], ["C", 0.5, 0.3333, 0.1274], ["C", 0.6667, 0.6667, 0.1274], ["C", 0.8333, 0.0, 0.1274], ["C", 0.6667, 0.1667, 0.1274], ["C", 0.8333, 0.5, 0.1274], ["C", 0.0, 0.8333, 0.1274], ["C", 0.0, 0.3333, 0.1274], ["Si", 0.1667, 0.6667, 0.1698], ["Si", 0.3333, 0.0, 0.1698], ["Si", 0.1667, 0.1667, 0.1698], ["Si", 0.3333, 0.5, 0.1698], ["Si", 0.5, 0.8333, 0.1698], ["Si", 0.5, 0.3333, 0.1698], ["Si", 0.6667, 0.6667, 0.1698], ["Si", 0.8333, 0.0, 0.1698], ["Si", 0.6667, 0.1667, 0.1698], ["Si", 0.8333, 0.5, 0.1698], ["Si", 0.0, 0.8333, 0.1698], ["Si", 0.0, 0.3333, 0.1698], ["C", 1.0, 0.5, 0.1838], ["C", 0.1667, 0.8333, 0.1838], ["C", 0.0, 0.0, 0.1838], ["C", 0.1667, 0.3333, 0.1838], ["C", 0.3333, 0.6667, 0.1838], ["C", 0.3333, 0.1667, 0.1838], ["C", 0.5, 0.5, 0.1838], ["C", 0.6667, 0.8333, 0.1838], ["C", 0.5, 1.0, 0.1838], ["C", 0.6667, 0.3333, 0.1838], ["C", 0.8333, 0.6667, 0.1838], ["C", 0.8333, 0.1667, 0.1838], ["Si", 1.0, 0.5, 0.2264], ["Si", 0.1667, 0.8333, 0.2264], ["Si", 0.0, 0.0, 0.2264], ["Si", 0.1667, 0.3333, 0.2264], ["Si", 0.3333, 0.6667, 0.2264], ["Si", 0.3333, 0.1667, 0.2264], ["Si", 0.5, 0.5, 0.2264], ["Si", 0.6667, 0.8333, 0.2264], ["Si", 0.5, 1.0, 0.2264], ["Si", 0.6667, 0.3333, 0.2264], ["Si", 0.8333, 0.6667, 0.2264], ["Si", 0.8333, 0.1667, 0.2264], ["C", 0.1667, 0.6667, 0.2406], ["C", 0.3333, 0.0, 0.2406], ["C", 0.1667, 0.1667, 0.2406], ["C", 0.3333, 0.5, 0.2406], ["C", 0.5, 0.8333, 0.2406], ["C", 0.5, 0.3333, 0.2406], ["C", 0.6667, 0.6667, 0.2406], ["C", 0.8333, 0.0, 0.2406], ["C", 0.6667, 0.1667, 0.2406], ["C", 0.8333, 0.5, 0.2406], ["C", 0.0, 0.8333, 0.2406], ["C", 0.0, 0.3333, 0.2406], ["H", 0.1667, 0.6667, 0.2646], ["H", 0.3333, 0.0, 0.2646], ["H", 0.1667, 0.1667, 0.2646], ["H", 0.3333, 0.5, 0.2646], ["H", 0.5, 0.8333, 0.2646], ["H", 0.5, 0.3333, 0.2646], ["H", 0.6667, 0.6667, 0.2646], ["H", 0.8333, 0.0, 0.2646], ["H", 0.6667, 0.1667, 0.2646], ["H", 0.8333, 0.5, 0.2646], ["H", 0.0, 0.8333, 0.2646], ["H", 0.0, 0.3333, 0.2646], ["Hf", 0.7751, 0.6106, 0.8111], ["O", 0.8337, 0.6823, 0.6527], ["O", 0.8885, 0.3617, 0.8842], ["La", 0.34, 0.0696, 0.8704], ["O", 0.7056, 0.1477, 0.7684], ["Hf", 0.3257, 0.4877, 0.6799], ["O", 0.5588, 0.7166, 0.761], ["O", 0.1998, 0.8355, 0.9618], ["O", 0.4579, 0.9532, 0.8443], ["O", 0.0125, 0.0089, 0.6537], ["O", 0.221, 0.4954, 0.8725], ["O", 0.0013, 0.2052, 0.9063], ["La", 0.089, 0.0772, 0.9302], ["O", 0.538, 0.7245, 0.853], ["Hf", 0.5288, 0.1262, 0.7392], ["O", 0.6826, 0.283, 0.7096], ["O", 0.3533, 0.8839, 0.9007], ["O", 0.0614, 0.6762, 0.765], ["O", 0.1376, 0.1464, 0.7763], ["O", 0.6045, 0.9122, 0.7987], ["O", 0.7718, 0.6264, 0.7656], ["Hf", 0.4822, 0.8411, 0.6833], ["O", 0.6816, 0.3363, 0.6531], ["O", 0.31, 0.6453, 0.9637], ["O", 0.0273, 0.2347, 0.8319], ["O", 0.8494, 0.145, 0.9648], ["Hf", 0.8984, 0.8115, 0.8709], ["La", 0.8527, 0.4372, 0.7553], ["Hf", 0.6995, 0.9404, 0.7552], ["N", 0.3173, 0.6657, 0.6566], ["Hf", 0.5522, 0.5221, 0.744], ["O", 0.5098, 0.4992, 0.6534], ["La", 0.7461, 0.223, 0.9308], ["O", 0.8689, 0.9635, 0.7781], ["O", 0.8055, 0.8238, 0.908], ["Hf", 0.14, 0.289, 0.7433], ["O", 0.3488, 0.1835, 0.6527], ["Hf", 0.5213, 0.3134, 0.6857], ["O", 0.4884, 0.7491, 0.9171], ["Hf", 0.8827, 0.1619, 0.8681], ["O", 0.5067, 0.5004, 0.9636], ["O", 0.5056, 0.9924, 0.6534], ["Hf", 0.7179, 0.3605, 0.8612], ["O", 0.8391, 0.4649, 0.8128], ["Hf", 0.5164, 0.8657, 0.8782], ["N", 0.5545, 0.5313, 0.8135], ["Hf", 0.5847, 0.0866, 0.8103], ["La", 0.4155, 0.4698, 0.866], ["O", 0.8085, 0.6819, 0.9616], ["N", 0.5827, 0.2718, 0.8981], ["O", 0.6749, 0.5352, 0.7067], ["O", 0.5152, 0.0092, 0.9633], ["Hf", 0.0145, 0.0508, 0.8147], ["Hf", 0.4841, 0.3307, 0.9313], ["O", 0.4264, 0.0629, 0.7799], ["Hf", 0.3747, 0.834, 0.9418], ["O", 0.8471, 0.1749, 0.6539], ["O", 0.9828, 0.4704, 0.9604], ["Hf", 0.9246, 0.0702, 0.6893], ["La", 0.3817, 0.2587, 0.7946], ["O", 0.328, 0.1691, 0.962], ["O", 0.5658, 0.3412, 0.7562], ["O", 0.6392, 0.3247, 0.9625], ["O", 0.1732, 0.3363, 0.6528], ["O", 0.297, 0.774, 0.7075], ["O", 0.7572, 0.2033, 0.8385], ["O", 0.5349, 0.2405, 0.8339], ["La", 0.1334, 0.4507, 0.9227], ["O", 0.0772, 0.8285, 0.7035], ["N", 0.3901, 0.1166, 0.7074], ["O", 0.165, 0.3171, 0.9617], ["N", 0.7993, 0.8834, 0.7137], ["O", 0.9694, 0.5197, 0.7072], ["O", 0.9141, 0.2283, 0.7121], ["O", 0.1739, 0.8507, 0.6515], ["O", 0.878, 0.9784, 0.8544], ["La", 0.2472, 0.6432, 0.7531], ["O", 0.9322, 0.8169, 0.8218], ["Hf", 0.5074, 0.6956, 0.8072], ["O", 0.9967, 0.5016, 0.6517], ["O", 0.0884, 0.9232, 0.8894], ["Hf", 0.8532, 0.3374, 0.6824], ["O", 0.6581, 0.8349, 0.6534], ["O", 0.2009, 0.4651, 0.7143], ["O", 0.5648, 0.9621, 0.7233], ["Hf", 0.7086, 0.7097, 0.6834], ["Hf", 0.6499, 0.6962, 0.9357], ["O", 0.0568, 0.3942, 0.7697], ["O", 0.786, 0.5858, 0.8608], ["O", 0.404, 0.386, 0.7072], ["Hf", 0.1994, 0.0289, 0.6849], ["O", 0.5489, 0.5186, 0.9083], ["O", 0.6535, 0.8348, 0.966], ["O", 0.3015, 0.2413, 0.9048], ["N", 0.1049, 0.1171, 0.7119], ["O", 0.2085, 0.1059, 0.8324], ["Hf", 0.1223, 0.6836, 0.6816], ["O", 0.5087, 0.6707, 0.7], ["La", 0.9915, 0.8563, 0.7492], ["La", 0.0717, 0.4657, 0.8242], ["O", 0.3423, 0.4205, 0.761], ["O", 0.6933, 0.0393, 0.8914], ["O", 0.3003, 0.6194, 0.8058]]}, "definitions": "The barrier for holes is the channel's valence edge less the insulator's, and that for electrons is the insulator's conduction edge less the channel's. By our own rule, the glass's valence edge passes over one filled level for every 20 anions, which in oxides usually puts it 0.2 to 0.7 eV under the highest, and with nitrogen can put it further. Its conduction edge passes over up to as many empty levels that are spread over fewer than ten atoms.", "run_times": ["r²SCAN and HSE06 on the channel's crystal (8 atoms): 8 s on 16 vCPUs (Intel Xeon).", "melt, quench and vibrations of the glass with PET-MAD, 6 runs (94 atoms): 1,290 to 2,328 s each on 4 vCPUs (AMD EPYC, Intel Xeon).", "r²SCAN relaxation of the glass in the DFT code, 6 runs (94 atoms): 141 to 1,200 s each on 16 vCPUs (AMD EPYC, Intel Xeon).", "levels of the glass in the DFT code, once with HSE06 and twice with dielectric-dependent PBE0, 6 runs (94 atoms): 397 to 1,052 s each on 16 vCPUs (AMD EPYC, Intel Xeon).", "melt and quench of the insulator on the channel with PET-MAD, 10 runs (271 atoms): 1,220 to 4,034 s each on 16 vCPUs (AMD EPYC).", "r²SCAN relaxation of the stack in the DFT code, 10 runs (367 atoms): 271 to 783 s each on 16 vCPUs (AMD EPYC, Intel Xeon)."]}